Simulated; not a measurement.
{"formula": "Tm2MoO6", "space_group": "C2/c", "property": "orbital make-up of the electronic states", "method": {"name": "r²SCAN, with Löwdin's projections of the states", "program": "our DFT code", "known_error": "In our tests on 61 crystals, our DFT code and VASP agreed within 0.05 eV on a centre and 1 point on a share nine times in ten, but another choice of orbitals often changes a share by 10 to 60% of itself, and typically moves a centre by 0.1 eV, or by 0.3 for an early metal's d and 0.7 for a metal's p."}, "notes": ["Our DFT code projects the states on free atoms' orbitals, made orthogonal by Löwdin's method, and our own script averages over energy, so counts and shares are approximate.", "A shell's centre is the mean energy of the middle 80% of its filled states, over all its element's atoms, and its marks are the means around their 10% and 90% points. Its count includes its share of the bonds, so a formally empty shell has one too.", "What a shell has below the lowest energy that is counted, as in the 2s bands of N, O and F, is left out, so its count can be short.", "Energies are from the valence-band top, and states are counted down to −12 eV. A shell may have gaps between its marks, so its centre is a mean and needn't be a level. Weight in a distant band can pull a mark far out, and the centre too.", "The shares of the highest filled and the lowest empty state are means over any states that are degenerate with them. Those within 0.3 eV can differ, since a flatter band nearby can outweigh that state.", "The rest of the states lies in shells that aren't named, such as most elements' outer s, or in no orbital, as between the atoms. Most metals' empty p shells aren't projected on, so their neighbours' counts and shares take in part of that weight.", "The d shell of Tm is wide enough to take in part of the neighbours' states, so its weight in the filled states can be too high.", "The remaining notes are on the crystal's structure and ground state.", "Tm is calculated as trivalent, with its 4f electrons held in the core, so their moment and levels are left out. Its PAW file is pslibrary's, regenerated with an added f projector that was set by agreement with VASP.", "Tm's empty 4f level may really lie below the conduction band, and narrow the gap.", "The gap in r²SCAN is usually too narrow, unless a real 4f level lies inside it."], "structure": {"cell": {"a": 16.176, "b": 10.855, "c": 5.262, "beta": 108.46}, "sites": [["Tm", "4e", 0, 0.1061, 0.25], ["Tm", "4e", 0, 0.6371, 0.25], ["Tm", "8f", 0.1666, 0.1163, 0.877], ["Mo", "8f", 0.1549, 0.3602, 0.4374], ["O", "8f", 0.0713, 0.2343, 0.5812], ["O", "8f", 0.0794, 0.4699, 0.4875], ["O", "8f", 0.0911, 0.0193, 0.0787], ["O", "8f", 0.1057, 0.2798, 0.1258], ["O", "8f", 0.2286, 0.2956, 0.7444], ["O", "8f", 0.2378, 0.4492, 0.362]], "relaxed_in": "r²SCAN", "starting_structure": "a measured one from the Crystallography Open Database"}, "values": {"filled_shells": {"Tm 5d": {"electrons_per_atom": 1.2, "centre_eV": -3.11, "lower_mark_eV": -5.5, "upper_mark_eV": -1.2}, "Mo 4d": {"electrons_per_atom": 3.3, "centre_eV": -5.18, "lower_mark_eV": -6.0, "upper_mark_eV": -3.5}, "O 2p": {"electrons_per_atom": 4.8, "centre_eV": -2.84, "lower_mark_eV": -5.4, "upper_mark_eV": -1.0}}, "shares_within_0.3_eV_of_the_valence_band_top_percent": {"O 2p": 94, "Tm 5d": 4, "the rest": 2}, "shares_within_0.3_eV_of_the_conduction_band_bottom_percent": {"Mo 4d": 60, "O 2p": 30, "Tm 5d": 5, "the rest": 5}, "shares_of_the_highest_filled_state_percent": {"O 2p": 94, "Tm 5d": 4, "the rest": 2}, "shares_of_the_lowest_empty_state_percent": {"Mo 4d": 62, "O 2p": 27, "Tm 5d": 3, "the rest": 8}}, "ground_state": {"method": "r²SCAN", "program": "our DFT code", "energy_above_hull_meV_per_atom": 0, "magnetic_order_without_4f_moments": "none"}, "run_times": {"this_property": ["Our DFT code, r²SCAN single point with density of states (36 atoms, 45 k-points, 539-point k-mesh for the density of states): 95 s on 16 vCPUs (AMD EPYC)."]}}